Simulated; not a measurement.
{"formula": "Ca4Nb2O9", "space_group": "P2_1/c", "property": "point defect", "of": {"defect": "Nb on Ca's site", "site": ["Ca", "2d", 0.5, 0, 0.5]}, "method": {"name": "DD-RSH-CAM supercell at one k-point, with the atoms held where r²SCAN left them after a search in PBEsol, and corrected for its size", "program": "VASP 6.6.1, with our DFT code for the band gap and the permittivities, and pydefect 0.10.1 for the correction", "known_error": "This sort of defect wasn't checked systematically, but donors' levels deeper than 0.1 eV were 0.4 eV from measured ones on average, and anion vacancies' 0.2 eV."}, "notes": ["The remaining notes are on the crystal's structure and ground state.", "In a wide-gap oxide of Ti, V, Nb, Ta, Mo or W, the gap in r²SCAN is typically 0 to 15% below the measured edge of absorption, by our tests."], "caution": "Some of these results are doubtful; see the notes after them.", "values": {"stable_charges": null, "transition_levels": null}, "structure": {"cell": {"a": 9.82, "b": 5.522, "c": 17.049, "beta": 123.98}, "sites": [["Ca", "2a", 0, 0, 0], ["Ca", "2d", 0.5, 0, 0.5], ["Ca", "4e", 0.0449, 0.0204, 0.3917], ["Ca", "4e", 0.2865, 0.5022, 0.7705], ["Ca", "4e", 0.3776, 0.0165, 0.0738], ["Nb", "4e", 0.1768, 0.5103, 0.3371], ["Nb", "4e", 0.3301, 0.5082, 0.1621], ["O", "4e", 0.0474, 0.7005, 0.7502], ["O", "4e", 0.1244, 0.616, 0.4246], ["O", "4e", 0.1714, 0.1699, 0.5515], ["O", "4e", 0.1995, 0.7019, 0.6291], ["O", "4e", 0.2232, 0.0926, 0.7342], ["O", "4e", 0.2636, 0.2096, 0.4026], ["O", "4e", 0.3798, 0.6778, 0.3989], ["O", "4e", 0.4435, 0.6183, 0.1066], ["O", "4e", 0.479, 0.2133, 0.2175]], "relaxed_in": "r²SCAN", "starting_structure": "a calculated one from the Materials Project"}, "ground_state": {"method": "r²SCAN", "program": "our DFT code", "energy_above_hull_meV_per_atom": 0, "magnetic_order": "none"}, "notes_on_the_results": {"notes": ["Charges from +3 to −3 were calculated, in a supercell of 120 atoms whose images lie 11.0 Å apart. There, at one mean-value k-point, away from Γ, VASP relaxed 27 defect structures with PBEsol, and then, with r²SCAN, the best at each charge that the defect held. A relaxation stops, often at its first step in the second functional, once it is predicted to gain under 4 meV more in the first or 8 meV in the second, and that gain is counted. One that runs out of steps may have up to 50 meV left. The size correction (after Kumagai and Oba) uses a static permittivity of 21 to 51 by axis. Of three sites it is on the one that is lowest at a charge of +3, by 1.74 and 1.93 eV in PBEsol. Its other charges were started only there, and on another site its levels may differ. Of the five sites that Ca has, only three were calculated.", "VASP then ran DD-RSH-CAM on five of the defect's structures and on the perfect cell, with the atoms held. Those are the states that were stable in r²SCAN or might become so, and the hybrid hasn't tested any other charge. The valence-band top is the perfect cell's highest level, moved by r²SCAN's step from its k-point to the true top, and the gap of 6.3 eV is DD-RSH-CAM's by our DFT code. DD-RSH-CAM's share of exact exchange falls from 100% at short range to 24% at long range, which is the inverse of the crystal's electronic permittivity, and is half way between at 0.3 Å. Where a band edge is made of d levels whose shell isn't full, DD-RSH-CAM's gap can be far too wide: by 1 to 3 eV in the monoxides from MnO to NiO (Liu et al., 2020, J. Phys.: Condens. Matter 32, 015502). In our tests it is 0.7 eV too wide in TiO₂, whose shell is empty, and in LiCoO₂, whose cobalt has no moment, it is 6.5 eV where HSE06 gives 4.2.", "Its levels in DD-RSH-CAM aren't settled, since at a charge of −3 a carrier has a wide orbital, which in so small a cell gains up to 0.4 eV too much by exchange with itself.", "Counting from the valence-band top, the study from r²SCAN's energies, in HSE06's gap of 4.9 eV, has (+3/+2) at 4.00 eV; (+2/+1) at 4.17 eV; (+1/0) at 4.22 eV. That puts (+3/+2) 0.95 eV, (+2/+1) 0.78 eV and (+1/0) 0.73 eV below HSE06's conduction-band bottom.", "These further numbers aren't settled. By DD-RSH-CAM's own states, at +3, +2, +1, 0 and −3, (+3/+2) lies 1.57 eV below the conduction-band bottom, (+2/0) lies 0.83 eV below the conduction-band bottom and (0/−3) lies 0.30 eV below the conduction-band bottom. The energy of so spread an electron depends on the cell. At its one k-point, the perfect crystal's lowest empty level lies 0.00 eV above the conduction-band bottom, and the electron gains up to 0.36 eV by exchange with itself.", "Places off the site weren't searched at a charge of +3, and so small an ion may lie lower at one."]}, "run_times": {"this_property": ["Our DFT code, r²SCAN DFPT permittivity and Born charges with their ground state (60 atoms, 16 k-points, further k-points of its own for the field's response): 57 s on 16 vCPUs (AMD EPYC).", "Our DFT code, RPA@r²SCAN dielectric matrix at one q-point with its ground state (60 atoms, 2 k-points, 3,198 empty bands, 100 eV screening cutoff): 6.8 min on 16 vCPUs (AMD EPYC).", "Our DFT code, DD-RSH-CAM single point (60 atoms, 8 k-points): 4.4 min on 32 vCPUs (AMD EPYC).", "Our DFT code, DD-RSH-CAM's screened stand-in single point with band energies (60 atoms, 8 k-points, bands at 4 k-points): 6.8 min on 32 vCPUs (AMD EPYC).", "Our DFT code, r²SCAN single point (60 atoms, 16 k-points): 16 s on 16 vCPUs (AMD EPYC).", "Our DFT code, HSE06 single point with band energies (60 atoms, 8 k-points, bands at 4 k-points): 5.8 min on 32 vCPUs (AMD EPYC).", "Our DFT code, r²SCAN single point with band energies (60 atoms, 30 k-points, bands at 4 k-points): 19 s on 16 vCPUs (AMD EPYC).", "Our DFT code, r²SCAN DFPT Γ-point phonons, permittivity and Born charges with their ground state (60 atoms, 16 k-points, further k-points of its own for the field's response): 6.7 min on 16 vCPUs (AMD EPYC).", "pydefect, finite-size charge corrections, 34 runs: 2 to 5 s each on 4 vCPUs (AMD EPYC), summing to 99 s.", "Its runs, timed or not, include those on the perfect crystal, and the semilocal search for the defect's structures."]}}